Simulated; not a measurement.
{"reaction": "TeMe(iBu) → TeMe + iBu", "what": "Loss of iBu from isobutyl(methyl)tellurium as a radical, in the gas", "ligands": {"Me": "methyl", "iBu": "isobutyl"}, "about": "Each species is calculated as one uncharged molecule in vacuum, in its lowest form found, whatever its form in a real solid, liquid or vapour. Molecules are chosen to fill series, and some have never been made.", "series": ["Loss of iBu from MMe(iBu) as a radical, in the gas", "Loss of X from TeMeX as a radical, in the gas", "Loss of iBu from Te(iBu)Z as a radical, in the gas"], "method": {"program": "The DFT code, in Gaussian basis sets, with all electrons and scalar relativity (X2C).", "structures": "Shapes, conformers and spins were searched with the learned potential OrbMol-v2. The lowest few of each spin were then relaxed in PBE0-D3(BJ), which also gave the harmonic vibrations. That used x2c-TZVPPall on C and H, and the energies' basis on other atoms.", "energies": "Single points on those structures, each with a search for lower electronic states, in x2c-TZVPPall (quadruple zeta from K on) with added diffuse functions, and with no counterpoise correction. Open shells are unrestricted, and so is a singlet where that lowers it. Each species has the spin that is lowest in ωB97M-V, which is the main method. ωB97M(2) is a double hybrid.", "CCSD(T)": "On restricted Hartree–Fock orbitals, in x2c-TZVPPall, plus MP2's change on going to x2c-QZVPPall with added diffuse functions. Hf to Hg instead have cc-pwCVTZ-PP and cc-pwCVQZ-PP, with core potentials. The valence is correlated, with any shells just under it, and the rest is frozen. It isn't extrapolated to a complete basis.", "thermal_terms": "An ideal gas at 1 bar, of rigid rotors with PBE0-D3(BJ)'s unscaled harmonic vibrations. The entropy of modes under about 100 cm⁻¹ is damped by Grimme's formula. Only one conformer counts, so entropies and free energies of floppy molecules are rough. All the methods share these terms, and the spin–orbit shift.", "charges_and_bond_orders": "Intrinsic charges and spin populations come from the DFT code's own form of intrinsic atomic orbitals, and bond orders are Wiberg–Mayer indices in similar orbitals.", "spin_orbit_coupling": "Its shift is that of self-consistent two-component PBE0, in a triple-zeta basis with spin–orbit core potentials on heavy atoms. A light degenerate radical has its first-order lowering instead, and a free F, Cl or Br atom has its hydride's shift plus that lowering (an atom's from the DFT code's built-in PBE atom)."}, "check_against_measurements": "On 36 measured main-group bond enthalpies (nearly all to H, halogens or alkyls, and none of them to Ga or In), ωB97M-V is off by a mean of 10 kJ/mol (3.1%), and passes the marks that were set beforehand. Its changes between like molecules are 18% off, and 40 of the 40 clear ones have the right sign. The other methods' mean errors are PBE0-D3(BJ) 4.7% on 39, r²SCAN-D4 5.4% on 39, ωB97M(2) 3.3%, CCSD(T) 3.3% on 38. Cases that the two ωB97M functionals were probably fitted to don't count for those.", "check_of_the_search": "Of 139 random reactions that were searched again, with 2.5 times the effort and other random starts, 0 of 263 species and 2 of 32 saddles came out over 4 kJ/mol lower. The largest fall in a barrier was 41 kJ/mol (13%). The reaction enthalpies moved by a mean of 0.1 kJ/mol (0.04%). That leaves out 1 whose repeat hadn't ended.", "doubts": ["TeMe has a degenerate ground state, whose spin–orbit lowering (about 22 kJ/mol to first order) is treated only roughly, and may be missed in part or wholly. Every method shares that error."], "products_less_reactants": {"enthalpy_at_298_K_kJ_per_mol": {"ωB97M-V": 212.2, "PBE0-D3(BJ)": 212.0, "r²SCAN-D4": 194.7, "ωB97M(2)": 223.0, "CCSD(T)": 220.2}, "agreement": "The 5 values agree on its sign. They span 28 kJ/mol, or 13% of ωB97M-V's.", "its_parts_kJ_per_mol": {"ωB97M-V electronic energy": 251.7, "spin–orbit shift": -23.5, "PBE0-D3(BJ) zero-point energy": -19.2, "heating to 298 K": 3.2}, "PBE0-D3(BJ)_entropy_at_298_K_J_per_mol_K": 176, "ωB97M-V_Gibbs_energy_at_1_bar_kJ_per_mol": {"298 K": 160, "500 K": 122, "700 K": 85}, "D3(BJ)_dispersion's_part_of_PBE0's_value_kJ_per_mol": 15.8}, "the_broken_bond_in_PBE0-D3(BJ)": {"ligand": "iBu", "distances_Å": {"Te–C": 2.156}, "bond_order": 0.97, "relaxed_force_constant_N_per_m": 201, "ligand's_intrinsic_charge_e": -0.12, "ligand's_Bader_charge_e": -0.19, "electronic_energy_to_part_the_unrelaxed_fragments_kJ_per_mol": 280, "their_relaxation_afterwards_kJ_per_mol": {"the rest": 0, "the ligand": -29}}, "ceilings_on_the_rate": {"method": "A rough ceiling, as no path was searched: the equilibrium constant, times the rate at which the two products would rejoin if every collision of hard spheres 5 Å across did so, and at most kT/h. A barrier to rejoining, a change of spin or the need to line up makes the real rate lower, perhaps by powers of ten. It's the forward rate alone, in the high-pressure limit, so a small molecule at a reactor's pressure can be far slower, and a surface far faster. The rates aren't checked against measurements, and an error of 10 kJ/mol changes one 8-fold at 300 °C. The methods share their entropies, whose error can be tenfold too, and isn't in the spread.", "200 °C": {"log10_of_the_rate_per_s": {"ωB97M-V": -4.3, "PBE0-D3(BJ)": -4.2, "r²SCAN-D4": -2.3, "ωB97M(2)": -5.5, "CCSD(T)": -5.2}, "spread_across_methods_in_powers_of_ten": 3.1, "in_ωB97M-V": {"set_by": "the products' parting", "ΔH_kJ_per_mol": 212, "log10_of_the_prefactor_of_exp(−ΔH/RT)_per_s": 19.2}}, "300 °C": {"log10_of_the_rate_per_s": {"ωB97M-V": -0.2, "PBE0-D3(BJ)": -0.1, "r²SCAN-D4": 1.4, "ωB97M(2)": -1.1, "CCSD(T)": -0.9}, "spread_across_methods_in_powers_of_ten": 2.6, "in_ωB97M-V": {"set_by": "the products' parting", "ΔH_kJ_per_mol": 212, "log10_of_the_prefactor_of_exp(−ΔH/RT)_per_s": 19.1}}, "400 °C": {"log10_of_the_rate_per_s": {"ωB97M-V": 2.7, "PBE0-D3(BJ)": 2.7, "r²SCAN-D4": 4.1, "ωB97M(2)": 1.9, "CCSD(T)": 2.1}, "spread_across_methods_in_powers_of_ten": 2.2, "in_ωB97M-V": {"set_by": "the products' parting", "ΔH_kJ_per_mol": 211, "log10_of_the_prefactor_of_exp(−ΔH/RT)_per_s": 19.1}}}, "species": [{"species": "TeMe(iBu)", "name": "isobutyl(methyl)tellurium", "formula": "C5H12Te", "spin": "singlet", "starts_relaxed": {"by the learned potential": 32, "by DFT, until clearly higher": 3}, "in_PBE0-D3(BJ)": {"bonds_to_the_centre": [{"ligand": "Me", "count": 1, "distances_Å": {"Te–C": 2.138}, "bond_order": 1.0, "relaxed_force_constant_N_per_m": 222, "ligand's_intrinsic_charge_e": -0.14}, {"ligand": "iBu", "count": 1, "distances_Å": {"Te–C": 2.156}, "bond_order": 0.97, "relaxed_force_constant_N_per_m": 201, "ligand's_intrinsic_charge_e": -0.12}], "angles_degrees": {"C–Te–C": [96]}, "centre's_charge_e": {"intrinsic": 0.26, "Bader": 0.4}, "dipole_moment_D": 1.5, "highest_filled_level_eV": -5.65, "orbital_gap_eV": 5.19, "zero_point_energy_kJ_per_mol": 416.5, "entropy_at_298_K_J_per_mol_K": 400, "strongest_harmonic_infrared_bands_[cm⁻¹,km/mol]": [[1341, 28], [3036, 41], [3073, 28], [3111, 44], [3121, 58]], "atoms_Å": "Te 0.000 0.000 0.000; C -1.837 -0.434 1.004; H -2.285 0.496 1.346; H -1.593 -1.054 1.865; H -2.515 -0.968 0.345; C -2.427 -0.086 -2.569; C -1.320 0.947 -2.700; C -0.175 0.417 -3.548; C -0.837 1.458 -1.349; H -2.045 -0.992 -2.092; H -2.817 -0.364 -3.550; H -3.259 0.291 -1.969; H -1.738 1.825 -3.212; H -0.528 0.118 -4.537; H 0.605 1.171 -3.681; H 0.277 -0.458 -3.074; H -1.647 1.924 -0.784; H -0.052 2.205 -1.475"}}, {"species": "TeMe", "name": "methyltellurium", "formula": "CH3Te", "spin": "doublet", "⟨S²⟩_in_ωB97M-V": 0.753, "starts_relaxed": {"by the learned potential": 16, "by DFT, until clearly higher": 3}, "in_PBE0-D3(BJ)": {"bonds_to_the_centre": [{"ligand": "Me", "count": 1, "distances_Å": {"Te–C": 2.135}, "bond_order": 1.03, "relaxed_force_constant_N_per_m": 219, "ligand's_intrinsic_charge_e": -0.12}], "centre's_charge_e": {"intrinsic": 0.12, "Bader": 0.19}, "centre's_intrinsic_spin_population": 1.0, "dipole_moment_D": 1.29, "highest_filled_level_eV": -5.91, "orbital_gap_eV": 2.19, "zero_point_energy_kJ_per_mol": 91.1, "entropy_at_298_K_J_per_mol_K": 263, "strongest_harmonic_infrared_bands_[cm⁻¹,km/mol]": [[441, 16], [544, 4], [1250, 7], [1456, 10], [3070, 5]], "atoms_Å": "Te 0.000 0.000 0.000; C -0.967 1.304 1.387; H -1.546 2.053 0.854; H -0.231 1.764 2.041; H -1.639 0.683 1.980"}}, {"species": "iBu", "name": "isobutyl radical", "formula": "C4H9", "smiles": "[CH2]C(C)C", "spin": "doublet", "⟨S²⟩_in_ωB97M-V": 0.753}], "run_times": ["search over shapes, conformers and spins, with the learned potential OrbMol-v2, 3 runs (5 to 18 atoms): 19 to 121 s each on 4 vCPUs (AMD EPYC).", "PBE0-D3(BJ) relaxations and vibrations, in the DFT code (18 atoms): 283 s on 8 vCPUs (AMD EPYC).", "single points in four functionals, with PBE0's charges and bond orders, in the DFT code (18 atoms): 112 s on 8 vCPUs (AMD EPYC).", "PBE0-D3(BJ) relaxations and vibrations, in the DFT code, 2 runs (5 to 13 atoms): 43 to 118 s each on 4 vCPUs (AMD EPYC).", "single points in four functionals, with PBE0's charges and bond orders, in the DFT code, 2 runs (5 to 13 atoms): 35 to 47 s each on 4 vCPUs (AMD EPYC).", "PBE0 single points without and with spin–orbit coupling, in the DFT code, 3 runs (5 to 18 atoms): 15 to 27 s each on 4 vCPUs (AMD EPYC).", "CCSD(T) in a triple-zeta basis, and MP2 in a quadruple-zeta one, in the DFT code (18 atoms): 339 s on 16 vCPUs (AMD EPYC).", "CCSD(T) in a triple-zeta basis, and MP2 in a quadruple-zeta one, in the DFT code, 2 runs (5 to 13 atoms): 40 to 80 s each on 8 vCPUs (AMD EPYC).", "PBE0-D3(BJ) single points of the two unrelaxed fragments, in the DFT code (5 atoms): 13 s on 4 vCPUs (Intel Xeon)."]}